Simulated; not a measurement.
{"formula": "Er6Cu16Al7", "space_group": "Fm-3m", "property": "orbital make-up of the electronic states", "method": {"name": "r²SCAN, with Löwdin's projections of the states", "program": "our DFT code", "known_error": "In our tests on 61 crystals, our DFT code and VASP agreed within 0.05 eV on a centre and 1 point on a share nine times in ten, but another choice of orbitals often changes a share by 10 to 60% of itself, and typically moves a centre by 0.1 eV, or by 0.3 for an early metal's d and 0.7 for a metal's p."}, "notes": ["Our DFT code projects the states on free atoms' orbitals, made orthogonal by Löwdin's method, and our own script averages over energy, so counts and shares are approximate.", "A shell's centre is the mean energy of the middle 80% of its filled states, over all its element's atoms, and its marks are the means around their 10% and 90% points. Its count includes its share of the bonds, so a formally empty shell has one too.", "Energies are from the Fermi level, and states are counted down to −12 eV, or −17 for Er 5d and Al 3p. A shell may have gaps between its marks, so its centre is a mean and needn't be a level. Weight in a distant band can pull a mark far out, and the centre too.", "Densities of states are of both spins, and are converged to about 5%, except beside narrow peaks and in dips. Those at the Fermi level are averaged over about 0.1 eV, so beside a steep edge they take in its tail.", "The rest of the states lies in shells that aren't named, such as most elements' outer s, or in no orbital, as between the atoms. Most metals' empty p shells aren't projected on, so their neighbours' counts and shares take in part of that weight.", "The d shell of Er is wide enough to take in part of the neighbours' states, so its weight in the filled states and at the Fermi level can be too high.", "The remaining notes are on the crystal's structure and ground state.", "Er is calculated as trivalent, with its 4f electrons held in the core, so their moment and levels are left out. Its PAW file is pslibrary's, regenerated with an added f projector that was set by agreement with VASP."], "values": {"filled_shells": {"Er 5d": {"electrons_per_atom": 2.3, "centre_eV": -2.19, "lower_mark_eV": -5.8, "upper_mark_eV": -0.3}, "Cu 3d": {"electrons_per_atom": 9.7, "centre_eV": -3.37, "lower_mark_eV": -4.4, "upper_mark_eV": -2.4}, "Al 3p": {"electrons_per_atom": 2.7, "centre_eV": -3.01, "lower_mark_eV": -6.1, "upper_mark_eV": -0.5}}, "states_at_the_fermi_level_per_eV_per_atom": 0.45, "mean_states_per_eV_per_atom_in_ranges_from_the_fermi_level": {"−1.5 to 0 eV": 0.5, "−0.3 to 0 eV": 0.51, "0 to 0.3 eV": 0.43, "0 to 1.5 eV": 0.34}, "shares_at_the_fermi_level_percent": {"Er 5d": 41, "Al 3p": 26, "Cu 3d": 14, "the rest": 19}, "states_at_the_fermi_level_per_eV_per_atom_of_its_element": {"Er 5d": 0.91, "Cu 3d": 0.11, "Al 3p": 0.48}}, "structure": {"cell": {"a": 12.169}, "sites": [["Er", "24e", 0.2873, 0, 0], ["Cu", "32f", 0.122, 0.122, 0.122], ["Cu", "32f", 0.3267, 0.3267, 0.3267], ["Al", "4a", 0, 0, 0], ["Al", "24d", 0, 0.25, 0.25]], "relaxed_in": "r²SCAN", "starting_structure": "a calculated one from the Materials Project"}, "ground_state": {"method": "r²SCAN", "program": "our DFT code", "energy_above_hull_meV_per_atom": 0, "magnetic_order_without_4f_moments": "none"}, "notes_on_the_results": {"notes": ["Within 1.5 eV of the Fermi level the density of states, per eV and atom and averaged over about 0.1 eV, is highest (0.59) at −0.70 eV. Within 1.5 eV of the Fermi level it is lowest (0.20) at +0.50 eV."]}, "run_times": {"this_property": ["Our DFT code, r²SCAN single point with density of states (29 atoms, 5×5×5 k-mesh, 10×10×10 k-mesh for the density of states): 59 s on 16 vCPUs (AMD EPYC)."]}}